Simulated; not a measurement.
{"reaction": "V(nPr)Cl3 → VCl3 + nPr", "what": "Loss of nPr from trichloro(propyl)vanadium as a radical, in the gas", "ligands": {"nPr": "propyl"}, "about": "Each species is calculated as one uncharged molecule in vacuum, in its lowest form found, whatever its form in a real solid, liquid or vapour. Molecules are chosen to fill series, and some have never been made.", "series": ["Loss of nPr from M(nPr)Cl3 as a radical, in the gas", "Loss of X from VCl3X as a radical, in the gas"], "method": {"program": "The DFT code, in Gaussian basis sets, with all electrons and scalar relativity (X2C).", "structures": "Shapes, conformers and spins were searched with the learned potential OrbMol-v2. The lowest few of each spin were then relaxed in PBE0-D3(BJ), which also gave the harmonic vibrations. That used x2c-TZVPPall on C and H, and the energies' basis on other atoms.", "energies": "Single points on those structures, each with a search for lower electronic states, in x2c-TZVPPall (quadruple zeta from K on) with added diffuse functions, and with no counterpoise correction. Open shells are unrestricted, and so is a singlet where that lowers it. Each species has the spin that is lowest in ωB97M-V, which is the main method. ωB97M(2) is a double hybrid. Its second-order term can fail badly for a partly filled d shell, above all in the first row.", "CCSD(T)": "On restricted Hartree–Fock orbitals, in x2c-TZVPPall, plus MP2's change on going to x2c-QZVPPall with added diffuse functions. Hf to Hg instead have cc-pwCVTZ-PP and cc-pwCVQZ-PP, with core potentials. The valence is correlated, with any shells just under it, and the rest is frozen. It isn't extrapolated to a complete basis. Where CCSD(T)'s reference wasn't Hartree–Fock's lowest determinant, both runs of MP2 kept that reference, by maximum overlap. ", "thermal_terms": "An ideal gas at 1 bar, of rigid rotors with PBE0-D3(BJ)'s unscaled harmonic vibrations. The entropy of modes under about 100 cm⁻¹ is damped by Grimme's formula. Only one conformer counts, so entropies and free energies of floppy molecules are rough. All the methods share these terms, and the spin–orbit shift.", "charges_and_bond_orders": "Intrinsic charges and spin populations come from the DFT code's own form of intrinsic atomic orbitals, and bond orders are Wiberg–Mayer indices in similar orbitals.", "spin_orbit_coupling": "Only degenerate radicals' first-order lowering is counted, from their PBE0 orbitals, or for a free atom from the DFT code's built-in PBE atom."}, "check_against_measurements": "On 30 measured transition metals' bond enthalpies (nearly all to F, Cl or methyl, and none of them to Zr or Hf), ωB97M-V is off by a mean of 18 kJ/mol (4.8%), and passes the marks that were set beforehand. Its changes between like molecules are 23% off, and 47 of the 49 clear ones have the right sign. The other methods' mean errors are PBE0-D3(BJ) 3.7%, r²SCAN-D4 6.2%, ωB97M(2) 5.3%, CCSD(T) 3.8% on 25. CCSD(T)'s leaves out 1 case with a free Cu atom or opposed spins, withheld by a rule made after this check showed that such values can be far off.", "check_of_the_search": "Of 139 random reactions that were searched again, with 2.5 times the effort and other random starts, 0 of 263 species and 2 of 32 saddles came out over 4 kJ/mol lower. The largest fall in a barrier was 41 kJ/mol (13%). The reaction enthalpies moved by a mean of 0.1 kJ/mol (0.04%). That leaves out 1 whose repeat hadn't ended.", "doubts": ["Some of these results are doubtful; see the notes after them."], "products_less_reactants": {"enthalpy_at_298_K_kJ_per_mol": {"ωB97M-V": 160.2, "PBE0-D3(BJ)": 163.2, "r²SCAN-D4": 181.6, "ωB97M(2)": 191.8, "CCSD(T)": 188.0}, "agreement": "The 5 values agree on its sign. They span 32 kJ/mol, or 20% of ωB97M-V's.", "its_parts_kJ_per_mol": {"ωB97M-V electronic energy": 170.5, "spin–orbit shift": -1.0, "PBE0-D3(BJ) zero-point energy": -13.2, "heating to 298 K": 3.8}, "PBE0-D3(BJ)_entropy_at_298_K_J_per_mol_K": 191, "ωB97M-V_Gibbs_energy_at_1_bar_kJ_per_mol": {"298 K": 103, "500 K": 65, "700 K": 27}, "D3(BJ)_dispersion's_part_of_PBE0's_value_kJ_per_mol": 19.1}, "the_broken_bond_in_PBE0-D3(BJ)": {"ligand": "nPr", "distances_Å": {"V–C": 1.969}, "bond_order": 0.89, "relaxed_force_constant_N_per_m": 222, "ligand's_intrinsic_charge_e": -0.07, "ligand's_Bader_charge_e": -0.15, "electronic_energy_to_part_the_unrelaxed_fragments_kJ_per_mol": 219, "their_relaxation_afterwards_kJ_per_mol": {"the rest": -25, "the ligand": -20}}, "ceilings_on_the_rate": {"method": "A rough ceiling, as no path was searched: the equilibrium constant, times the rate at which the two products would rejoin if every collision of hard spheres 5 Å across did so, and at most kT/h. A barrier to rejoining, a change of spin or the need to line up makes the real rate lower, perhaps by powers of ten. It's the forward rate alone, in the high-pressure limit, so a small molecule at a reactor's pressure can be far slower, and a surface far faster. The rates aren't checked against measurements, and an error of 10 kJ/mol changes one 8-fold at 300 °C. The methods share their entropies, whose error can be tenfold too, and isn't in the spread.", "200 °C": {"log10_of_the_rate_per_s": {"ωB97M-V": 2.1, "PBE0-D3(BJ)": 1.8, "r²SCAN-D4": -0.2, "ωB97M(2)": -1.4, "CCSD(T)": -1.0}, "spread_across_methods_in_powers_of_ten": 3.5, "in_ωB97M-V": {"set_by": "the products' parting", "ΔH_kJ_per_mol": 159, "log10_of_the_prefactor_of_exp(−ΔH/RT)_per_s": 19.7}}, "300 °C": {"log10_of_the_rate_per_s": {"ωB97M-V": 5.2, "PBE0-D3(BJ)": 4.9, "r²SCAN-D4": 3.2, "ωB97M(2)": 2.3, "CCSD(T)": 2.6}, "spread_across_methods_in_powers_of_ten": 2.9, "in_ωB97M-V": {"set_by": "the products' parting", "ΔH_kJ_per_mol": 158, "log10_of_the_prefactor_of_exp(−ΔH/RT)_per_s": 19.6}}, "400 °C": {"log10_of_the_rate_per_s": {"ωB97M-V": 7.3, "PBE0-D3(BJ)": 7.0, "r²SCAN-D4": 5.6, "ωB97M(2)": 4.8, "CCSD(T)": 5.1}, "spread_across_methods_in_powers_of_ten": 2.5, "in_ωB97M-V": {"set_by": "the products' parting", "ΔH_kJ_per_mol": 157, "log10_of_the_prefactor_of_exp(−ΔH/RT)_per_s": 19.5}}}, "species": [{"species": "V(nPr)Cl3", "name": "trichloro(propyl)vanadium", "formula": "C3H7Cl3V", "spin": "doublet", "⟨S²⟩_in_ωB97M-V": 0.77, "starts_relaxed": {"by the learned potential": 24, "by DFT, until clearly higher": 3}, "in_PBE0-D3(BJ)": {"bonds_to_the_centre": [{"ligand": "nPr", "count": 1, "distances_Å": {"V–C": 1.969}, "bond_order": 0.89, "relaxed_force_constant_N_per_m": 222, "ligand's_intrinsic_charge_e": -0.07}, {"ligand": "Cl", "count": 2, "distances_Å": {"V–Cl": 2.166}, "bond_order": 0.93, "relaxed_force_constant_N_per_m": 239, "ligand's_intrinsic_charge_e": -0.39}, {"ligand": "Cl", "count": 1, "distances_Å": {"V–Cl": 2.146}, "bond_order": 0.98, "relaxed_force_constant_N_per_m": 244, "ligand's_intrinsic_charge_e": -0.34}], "angles_degrees": {"C–V–Cl": [97, 112, 113], "Cl–V–Cl": [110, 115]}, "centre's_charge_e": {"intrinsic": 1.19, "Bader": 1.79}, "centre's_intrinsic_spin_population": 1.09, "dipole_moment_D": 3.83, "highest_filled_level_eV": -7.48, "orbital_gap_eV": 3.77, "zero_point_energy_kJ_per_mol": 254.6, "entropy_at_298_K_J_per_mol_K": 438, "strongest_harmonic_infrared_bands_[cm⁻¹,km/mol]": [[396, 24], [465, 226], [564, 37], [2777, 37], [3139, 24]], "atoms_Å": "V 0.000 0.000 0.000; C 2.550 2.480 -0.259; C 2.080 1.106 -0.701; C 1.920 0.110 0.422; H 3.546 2.413 0.179; H 2.588 3.174 -1.099; H 1.873 2.895 0.490; H 2.701 0.683 -1.493; H 1.110 1.266 -1.243; H 2.408 -0.852 0.284; H 2.088 0.510 1.422; Cl -0.359 -0.896 -1.939; Cl -1.036 1.874 0.336; Cl -0.515 -1.394 1.548"}}, {"species": "VCl3", "name": "vanadium trichloride", "formula": "Cl3V", "spin": "triplet", "⟨S²⟩_in_ωB97M-V": 2.016, "spins_tried": ["singlet", "triplet"], "electronic_energies_of_other_low_spins_over_this_one_kJ_per_mol": {"broken-symmetry singlet (a mixture of spins, with ⟨S²⟩ = 0.93 in ωB97M-V)": {"ωB97M-V": 37.4, "PBE0-D3(BJ)": 37.2, "r²SCAN-D4": 33.5, "ωB97M(2)": 37.1}}, "starts_relaxed": {"by the learned potential": 22, "by DFT, until clearly higher": 10}, "in_PBE0-D3(BJ)": {"bonds_to_the_centre": [{"ligand": "Cl", "count": 1, "distances_Å": {"V–Cl": 2.143}, "bond_order": 0.99, "relaxed_force_constant_N_per_m": 260, "ligand's_intrinsic_charge_e": -0.38}, {"ligand": "Cl", "count": 2, "distances_Å": {"V–Cl": 2.154}, "bond_order": 0.94, "relaxed_force_constant_N_per_m": 244, "ligand's_intrinsic_charge_e": -0.4}], "angles_degrees": {"Cl–V–Cl": [114, 123]}, "centre's_charge_e": {"intrinsic": 1.19, "Bader": 1.69}, "centre's_intrinsic_spin_population": 2.1, "dipole_moment_D": 0.61, "highest_filled_level_eV": -7.94, "orbital_gap_eV": 3.92, "zero_point_energy_kJ_per_mol": 9.8, "entropy_at_298_K_J_per_mol_K": 342, "strongest_harmonic_infrared_bands_[cm⁻¹,km/mol]": [[457, 253], [515, 155]], "atoms_Å": "V 0.000 0.000 0.000; Cl -0.416 1.037 -1.829; Cl -1.446 -0.212 1.583; Cl 1.902 -0.922 0.418"}}, {"species": "nPr", "name": "propyl radical", "formula": "C3H7", "smiles": "[CH2]CC", "spin": "doublet", "⟨S²⟩_in_ωB97M-V": 0.753}], "notes_on_the_results": {"doubts": ["ωB97M-V's reaction energy is 28 kJ/mol below CCSD(T)'s 198 (both electronic), so the main value is unsure.", "The DFT code warned of VCl3 in CCSD(T) (reference not lowest), so that method's value is less sure."]}, "run_times": ["search over shapes, conformers and spins, with the learned potential OrbMol-v2, 3 runs (4 to 14 atoms): 16 to 69 s each on 4 vCPUs (AMD EPYC).", "PBE0-D3(BJ) relaxations and vibrations, in the DFT code (14 atoms): 652 s on 8 vCPUs (AMD EPYC).", "single points in four functionals, with PBE0's charges and bond orders, in the DFT code (14 atoms): 312 s on 8 vCPUs (AMD EPYC).", "PBE0-D3(BJ) relaxations and vibrations, in the DFT code, 2 runs (4 to 10 atoms): 15 to 1,504 s each on 4 vCPUs (AMD EPYC).", "single points in four functionals, with PBE0's charges and bond orders, in the DFT code, 3 runs (4 to 10 atoms): 35 to 135 s each on 4 vCPUs (AMD EPYC).", "CCSD(T) in a triple-zeta basis, and MP2 in a quadruple-zeta one, in the DFT code, in which at least one calculation stopped for want of memory (14 atoms): 454 s on 16 vCPUs (AMD EPYC).", "CCSD(T) in a triple-zeta basis, and MP2 in a quadruple-zeta one, in the DFT code (14 atoms): 1,235 s on 32 vCPUs (AMD EPYC).", "CCSD(T) in a triple-zeta basis, and MP2 in a quadruple-zeta one, in the DFT code, 3 runs (4 to 10 atoms): 22 to 175 s each on 8 vCPUs (AMD EPYC).", "PBE0-D3(BJ) single points of the two unrelaxed fragments, in the DFT code (4 atoms): 17 s on 4 vCPUs (AMD EPYC)."]}